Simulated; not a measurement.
{"formula": "Cs3YTh2Se6", "space_group": "C2/m", "property": "electric field gradients and quadrupole couplings", "method": {"name": "r²SCAN+rVV10", "program": "dft", "known_error": "In our tests on 74 crystals, 83 quadrupole couplings of various elements lay typically 10% from the measured ones, and within 25% four times in five, though small ones can be far off."}, "notes": ["The gradients are for atoms at rest. Vzz is the tensor's principal value of largest size. A coupling is the size of eQVzz/h, for the isotope's tabulated quadrupole moment Q (Stone, IAEA, INDC(NDS)-0833, 2021). A site's number counts its element's sites in the structure's order.", "Spin–orbit coupling is left out, which can move the gradients at and beside Th. In our tests it moved some heavy elements' by next to nothing, and Bi's in Bi₂Se₃ by over half.", "We haven't compared a gradient at Th with measurement, so the known error doesn't cover it."], "caution": "Some of these results are doubtful; see the notes after them.", "values": {"sites": {"Cs1": {"Vzz_1e21_V_per_m2": -13.5, "asymmetry": 0.02, "Vzz_axis": "at 43° to its shortest bond (to Se)", "isotope": "133Cs", "quadrupole_coupling_size_MHz": 1.12, "highest_NQR_line_MHz": 0.24}, "Cs2": {"Vzz_1e21_V_per_m2": -13.5, "asymmetry": 0.01, "Vzz_axis": "at 43° to its shortest bond (to Se)", "isotope": "133Cs", "quadrupole_coupling_size_MHz": 1.12, "highest_NQR_line_MHz": 0.24}, "Y": {"Vzz_1e21_V_per_m2": 0.38, "asymmetry": 0.12}, "Th": {"Vzz_1e21_V_per_m2": 6.25, "asymmetry": 0.0, "isotope": "229Th", "quadrupole_coupling_size_MHz": 470, "highest_NQR_line_MHz": 141}, "Se1": {"Vzz_1e21_V_per_m2": 2.1, "asymmetry": 0.09}, "Se2": {"Vzz_1e21_V_per_m2": 2.08, "asymmetry": 0.06}}}, "structure": {"cell": {"a": 7.349, "b": 12.734, "c": 8.753, "beta": 106.25}, "sites": [["Cs", "2a", 0, 0, 0], ["Cs", "4g", 0, 0.3322, 0], ["Y", "2d", 0, 0.5, 0.5], ["Th", "4h", 0, 0.1665, 0.5], ["Se", "4i", 0.2361, 0, 0.6946], ["Se", "8j", 0.2288, 0.3356, 0.6939]], "relaxed_in": "r²SCAN+rVV10", "starting_structure": "a calculated one from the Alexandria database"}, "ground_state": {"method": "r²SCAN+rVV10", "program": "dft", "energy_above_hull_meV_per_atom": 27, "magnetic_order": "none"}, "notes_on_the_results": {"notes": ["At Y, Th, Se1 and Se2, a coarser mesh of k-points may change the gradient by up to a quarter, or by 0.04 × 10²¹ V/m² where it is small."]}, "run_times": {"this_property": ["r²SCAN+rVV10 single point with electric field gradients, 2 runs (12 atoms): 36 s (245 k-points) and 63 s (567 k-points) on 16 vCPUs (Intel Xeon)."]}}